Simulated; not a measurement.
{"formula": "Sr2Ag2F7", "space_group": "C2/m", "property": "magnetic ground state among collinear orders", "method": {"name": "r²SCAN", "program": "dft", "known_error": "On insulators without a U in our tests, it told rightly whether a magnet has a net moment or is an antiferromagnet in 124 of 135, missed measured ordered moments by 0.4 μB on average, and gave an order to 9 of 22 that really have none. Its competing phases and elements may have used any of our builds. Put on one zero, their energies agreed within 0.13 meV per atom in nine of ten, but about one magnetic run in fifty ended in another state."}, "notes": ["The moments are spins alone, and a site's is that within a sphere whose radius is about 0.4 of its atom's shortest bond.", "A label such as F1 counts that element's sites, in the structure's order."], "caution": "Some of these results are doubtful; see the notes after them.", "structure": {"cell": {"a": 7.189, "b": 11.133, "c": 5.803, "beta": 101.85}, "sites": [["Ag", "4i", 0.2517, 0, 0.372], ["Sr", "4g", 0, 0.3177, 0], ["F", "2c", 0, 0, 0.5], ["F", "4i", 0.4647, 0, 0.7518], ["F", "8j", 0.2343, 0.1836, 0.2026]], "relaxed_in": "r²SCAN", "starting_structure": "a calculated one from the Alexandria database"}, "values": {"magnetic_order": "antiferromagnetic", "kind_of_order_is_decided_in_this_method": true, "net_moment_μB_per_formula_unit": 0.0, "site_moments_μB": {"Ag": [0.29, -0.29], "F1": [0.16, -0.16]}, "list_of_orders": [{"order": "the ground state's order (spins opposed in all of the Ag–Ag pairs at 3.57 Å, all at 5.03 Å, half at 5.76 Å and all at 5.80 Å)", "energy_meV_per_magnetic_atom": -1.3}, {"order": "spins opposed in all of the Ag–Ag pairs at 3.57 Å, none at 5.03 Å, half at 5.76 Å and none at 5.80 Å", "energy_meV_per_magnetic_atom": -1.2}, {"order": "spins opposed in none of the Ag–Ag pairs at 3.57 Å, all at 5.03 Å, none at 5.76 Å and all at 5.80 Å", "energy_meV_per_magnetic_atom": -0.1}, {"order": "spins opposed in none of the Ag–Ag pairs at 3.57 Å, all at 5.03 Å, all at 5.76 Å and all at 5.80 Å", "energy_meV_per_magnetic_atom": -0.1}, {"order": "parallel spins", "energy_meV_per_magnetic_atom": 0}]}, "ground_state": {"method": "r²SCAN", "program": "dft", "energy_above_hull_meV_per_atom": 161}, "notes_on_the_results": {"notes": ["By their coarse meshes of k-points, the list's energies can be several meV off.", "Spins are opposed in all of the Ag–Ag pairs at 3.57 Å and in none at 4.18 Å. The spins form (1 1 −1) layers 1.1 to 3.4 Å apart, two up and two down. The pairs that F bridges at over 140° are Ag–F–Ag at 4.18 Å (180°), all parallel.", "This is the lowest state found from 13 collinear starts. The list's distances and energies, per Ag, are from rougher runs with fewer k-points, on the structure relaxed from parallel spins. With the full k-points, and relaxed only where that promised a gain, this state lies 1.3 meV per Ag below parallel spins. Relaxing this order promised next to no gain, so its structure is the one to which the parallel start relaxed. The list leaves out further states, from 0.0 up.", "Where a spin is spread over several atoms, as here, the gap in r²SCAN was typically about half of HSE06's in our tests."]}}